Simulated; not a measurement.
{"material": "amorphous Sb₅₃As₁₀Te₃₀S₇", "family": "selector and phase-change alloys", "design": {"base": "Sb", "second": "As", "second_percent": 10, "third": "Te", "third_percent": 30, "fourth": "S", "fourth_percent": 7}, "nominal_atomic_percent": {"As": 10.0, "S": 7.0, "Sb": 53.0, "Te": 30.0}, "method": "One cell of this glass, which learned potentials quenched from the melt and DFT then relaxed. One cell's values scatter about the glass's. The melts were cooled under a load, which was chosen to bring six trial glasses near their measured densities. So fast a quench leaves more disorder than a real glass has, and the composition may really crystallise or unmix. The cells were relaxed in r²SCAN+rVV10 at one k-point, without spin, first by VASP and then more tightly by our DFT code, which moved this cell's atoms by up to 1.00 Å. The density, the neighbours, the spectrum and HSE06's levels are our DFT code's, of the cells as it left them. The moduli, the formation energy and any dielectric constant are VASP's, of the cells as VASP had left them. A cell counts as relaxed if no force is over 0.15 eV/Å. A learned potential proposes how the ions follow a strain or a field, and directions in which it slides are pinned. That can leave one cell's modulus a fifth too high. The moduli are Voigt's averages, an upper bound. Neighbours are counted within 0.4 Å of the sum of their covalent radii but not across four-membered rings, and their means are over the atoms. The mean bond length averages each kind of bond's median. The formation energy is from the elements' crystals and molecules, whose runs had their own cutoff and k-meshes, with no correction. The electrons' responses are plain r²SCAN's. The spectrum is our DFT code's, of independent electrons on a 2×2×2 mesh, with the empty bands raised by HSE06's shift. Tauc's line is fitted where α is 100,000 to 400,000 per cm. The index is at 1550 nm, from that spectrum alone. The index leaves out the defects' absorption, below the Tauc gap or under 0.25 eV in r²SCAN. A nearly gapless cell's index can be a fifth from the others'. In plain r²SCAN this cell's gap is 0.47 eV at Γ, but 0.24 eV on the spectrum's mesh, so a gap at Γ overstates its band gap.", "check_against_measurements": {"summary": "Against measurements on chalcogenide films and glasses, this method's mean error, and its root-mean-square error in a change, were: density 3% low and 4% (32 cases, and 1 with no value); Young's modulus 14% low and 20% (32 cases); index 7% high and 11% (18 cases); dielectric constant κ 4% high and 24% (8 cases, and 2 with no value); Tauc gap 22% low and 29% (27 cases). Over amorphous materials of all sorts, they were 1% high and 2% for 50 bond lengths, and 1% high and 13% for 53 coordination numbers. Between like materials the Tauc gap did no better than predicting no change. There were too few cases to judge dielectric constant κ. No formation energy or thermal conductivity was compared. The check didn't have our DFT code's relaxation, spectra and levels, so the errors with those are untested.", "properties": {"density": {"bar": "met", "least_change_taken_as_resolved": "10%"}, "Young's modulus": {"bar": "missed, with an error in a change of 20%, against a bar of 13% and 44% for predicting no change", "least_change_taken_as_resolved": "22%"}, "refractive index": {"bar": "missed, with an error in a change of 11%, against a bar of 3.5% and 22% for predicting no change", "least_change_taken_as_resolved": "13%"}, "mean bond length": {"bar": "missed, with an error in a change of 2.7% among films, against a bar of 2% and 22% for predicting no change", "least_change_taken_as_resolved": "4%"}, "mean coordination number": {"bar": "missed, with an error in a change of 13% (15% among films), against a bar of 10% and 69% for predicting no change", "least_change_taken_as_resolved": "17%"}}, "failed": {"Tauc gap, between like materials": "an error in a change of 29%, against a bar of 9% and 24% for predicting no change"}}, "atoms_in_the_cell": {"As": 10, "S": 7, "Sb": 52, "Te": 29}, "density_g_per_cm3": 5.772, "mean_coordination": 2.918, "mean_bond_length_angstrom": 2.819, "formation_energy_ev_per_atom": 0.04, "refractive_index": 5.532, "tauc_gap_ev": 0.421, "hse06_gap_between_levels_at_gamma_ev": 0.663, "failures": ["It gave no response to a field. As VASP had left it, its gap in r²SCAN is under 0.25 eV, which is too narrow for a finite field.", "It gave no elastic constants. The learned potential, which proposes the ions' moves, kept sliding into other minima."], "structure_from_the_learned_potential": {"cubic_cell_side_angstrom": 14.499, "positions_angstrom": {"As": [[4.188, 10.109, 12.702], [13.529, 5.232, 11.474], [14.447, 12.359, 1.611], [3.518, 10.916, 10.493], [1.912, 10.074, 13.662], [13.473, 1.796, 11.607], [13.102, 3.61, 13.276], [12.233, 0.044, 12.821], [7.057, 3.272, 4.211], [6.851, 1.677, 11.257]], "S": [[13.047, 13.338, 9.297], [7.381, 12.915, 2.893], [5.136, 8.554, 5.508], [4.677, 13.444, 8.113], [10.564, 0.118, 7.1], [8.022, 9.136, 11.936], [1.229, 6.799, 14.028]], "Sb": [[5.465, 12.786, 10.34], [11.723, 13.587, 0.929], [10.954, 6.77, 8.159], [10.879, 10.76, 14.103], [6.176, 1.017, 5.359], [13.657, 7.531, 12.862], [2.254, 12.55, 0.203], [10.175, 8.205, 12.846], [14.189, 1.155, 3.21], [8.497, 5.388, 12.327], [12.843, 7.428, 4.599], [11.966, 1.875, 1.539], [1.208, 3.852, 14.379], [4.495, 6.09, 0.13], [4.944, 3.309, 2.532], [12.64, 0.899, 6.029], [12.093, 11.999, 11.748], [6.235, 4.224, 10.888], [4.541, 6.924, 7.835], [0.99, 8.75, 3.287], [5.172, 11.414, 6.768], [10.533, 8.823, 5.596], [8.756, 13.927, 4.746], [2.243, 2.705, 6.417], [9.058, 7.846, 1.034], [8.253, 11.678, 13.317], [4.359, 0.524, 3.15], [1.226, 11.566, 4.116], [14.047, 9.77, 8.237], [8.023, 4.062, 8.425], [11.465, 2.299, 9.855], [2.357, 5.879, 11.532], [6.004, 4.589, 6.367], [7.473, 10.566, 3.617], [13.283, 3.12, 7.776], [5.164, 7.153, 3.483], [6.378, 2.285, 0.136], [0.085, 13.685, 7.37], [8.465, 9.883, 9.595], [0.369, 5.658, 2.007], [2.572, 8.013, 6.023], [10.266, 10.085, 2.993], [5.413, 9.622, 9.07], [0.614, 11.199, 11.539], [9.713, 0.91, 12.312], [4.811, 2.293, 7.622], [11.02, 5.066, 10.532], [11.123, 5.086, 3.937], [4.208, 3.613, 13.175], [11.032, 12.374, 8.114], [4.253, 0.629, 11.524], [3.479, 8.9, 1.775]], "Te": [[2.334, 0.164, 5.097], [7.255, 5.521, 0.584], [8.855, 14.209, 0.268], [11.24, 12.685, 3.669], [4.766, 7.505, 12.096], [10.076, 3.508, 13.738], [8.198, 11.567, 6.538], [2.216, 10.718, 7.027], [3.88, 11.448, 2.971], [7.773, 1.204, 8.842], [8.144, 7.188, 8.506], [6.915, 9.721, 0.794], [14.159, 7.098, 7.116], [2.981, 4.743, 8.973], [11.54, 9.333, 9.837], [3.068, 5.404, 4.3], [10.616, 4.178, 6.633], [9.915, 2.033, 3.418], [5.17, 14.233, 14.038], [8.752, 6.855, 4.449], [1.302, 13.831, 12.29], [13.649, 9.862, 1.342], [9.255, 12.825, 10.595], [12.25, 6.37, 0.974], [1.565, 1.302, 1.114], [14.05, 3.85, 4.185], [1.198, 1.482, 8.807], [1.025, 8.115, 10.5], [12.903, 11.161, 6.039]]}}, "structure_relaxed_by_dft": {"cubic_cell_side_angstrom": 14.684, "positions_angstrom": {"As": [[4.26, 10.395, 13.328], [13.722, 5.222, 11.547], [14.501, 12.49, 1.609], [4.158, 11.239, 10.944], [1.779, 10.254, 13.414], [13.662, 1.818, 11.682], [13.247, 3.621, 13.361], [12.46, 0.141, 13.084], [7.105, 3.411, 4.514], [6.908, 1.902, 11.761]], "S": [[13.358, 13.223, 9.181], [7.433, 13.116, 3.02], [5.121, 8.636, 5.692], [4.585, 13.566, 8.325], [10.624, 14.653, 7.313], [8.188, 9.311, 12.034], [1.334, 6.64, 13.994]], "Sb": [[5.746, 13.406, 10.451], [11.925, 13.708, 0.997], [11.107, 6.819, 8.259], [11.017, 11.008, 14.225], [6.31, 1.065, 5.537], [14.035, 7.551, 12.853], [1.967, 12.647, 14.661], [10.286, 8.426, 13.024], [14.369, 1.408, 3.313], [8.802, 5.494, 12.416], [12.928, 7.555, 4.582], [12.036, 1.819, 1.663], [1.215, 3.745, 14.509], [4.61, 6.36, 0.203], [4.949, 3.57, 2.923], [12.522, 0.829, 6.005], [12.362, 12.319, 11.974], [6.534, 4.399, 10.95], [4.164, 6.529, 8.518], [1.058, 8.906, 3.229], [5.188, 11.572, 6.965], [10.48, 8.742, 5.567], [8.847, 14.183, 4.817], [2.34, 2.466, 6.517], [9.055, 8.051, 1.008], [8.375, 11.97, 13.498], [4.48, 0.696, 3.323], [1.305, 11.676, 4.222], [14.048, 9.664, 8.258], [8.227, 3.794, 8.684], [11.643, 2.254, 9.939], [2.978, 6.149, 11.141], [6.162, 4.617, 6.762], [7.523, 10.806, 3.82], [13.237, 3.075, 7.671], [5.148, 7.557, 3.482], [6.184, 2.452, 0.197], [14.617, 13.822, 7.154], [8.442, 9.807, 9.622], [0.45, 5.793, 1.792], [2.755, 8.003, 6.344], [10.277, 10.235, 3.069], [5.419, 9.662, 9.179], [1.39, 11.362, 10.981], [9.924, 0.921, 12.566], [4.876, 2.238, 7.787], [11.221, 5.04, 10.588], [11.437, 5.172, 3.84], [4.097, 3.863, 13.481], [11.225, 12.382, 8.184], [4.345, 0.991, 11.624], [3.492, 9.342, 1.776]], "Te": [[2.594, 14.567, 5.213], [7.348, 5.696, 0.54], [8.897, 14.428, 0.313], [11.305, 12.807, 3.686], [5.001, 7.95, 12.581], [10.184, 3.527, 13.984], [8.188, 11.722, 6.615], [2.133, 10.821, 6.957], [3.961, 11.761, 3.177], [7.834, 1.01, 9.366], [8.236, 7.13, 8.677], [7.101, 10.077, 0.794], [14.178, 7.031, 7.115], [2.164, 4.532, 8.778], [11.758, 9.273, 10.036], [3.217, 5.67, 4.305], [10.815, 4.285, 6.553], [9.792, 1.996, 3.339], [4.796, 0.036, 14.249], [8.882, 6.634, 4.41], [1.345, 13.916, 12.201], [13.742, 9.997, 1.452], [9.804, 12.955, 10.85], [12.501, 6.332, 0.951], [1.681, 1.318, 1.321], [14.435, 4.077, 4.21], [1.126, 1.184, 8.758], [1.098, 8.142, 10.545], [12.91, 11.034, 6.05]]}}, "structure_as_vasp_had_left_it": {"cubic_cell_side_angstrom": 14.658, "positions_angstrom": {"As": [[4.172, 10.276, 12.918], [13.938, 5.25, 11.553], [14.571, 12.508, 1.628], [3.756, 11.011, 10.593], [1.72, 10.19, 13.494], [13.729, 1.77, 11.609], [13.482, 3.566, 13.311], [12.478, 0.117, 13.009], [7.04, 3.593, 4.483], [6.922, 1.686, 11.594]], "S": [[13.284, 13.358, 9.226], [7.463, 13.12, 3.003], [5.19, 8.647, 5.528], [4.749, 13.617, 8.369], [10.614, 0.004, 7.257], [8.024, 9.319, 11.975], [1.413, 6.697, 14.106]], "Sb": [[5.551, 12.979, 10.605], [11.943, 13.655, 0.935], [11.144, 6.829, 8.298], [10.967, 10.922, 14.151], [6.449, 1.199, 5.575], [14.041, 7.55, 12.956], [2.102, 12.568, 0.06], [10.121, 8.363, 12.904], [14.315, 1.334, 3.304], [8.609, 5.411, 12.42], [12.931, 7.622, 4.594], [11.994, 1.811, 1.611], [1.308, 3.69, 14.629], [4.523, 6.409, 0.012], [4.864, 3.429, 2.89], [12.544, 0.9, 6.023], [12.253, 12.234, 11.88], [6.364, 4.224, 10.987], [4.229, 6.465, 8.352], [1.088, 8.855, 3.193], [5.178, 11.665, 6.902], [10.504, 8.822, 5.618], [8.933, 14.13, 4.806], [2.395, 2.418, 6.485], [8.93, 8.114, 0.949], [8.365, 11.98, 13.38], [4.628, 0.565, 3.406], [1.337, 11.607, 4.236], [14.153, 9.643, 8.304], [8.378, 3.911, 8.891], [11.635, 2.334, 9.978], [2.153, 5.608, 11.344], [6.186, 4.697, 6.882], [7.535, 10.793, 3.762], [13.243, 3.133, 7.717], [5.159, 7.494, 3.355], [6.239, 2.466, 0.328], [14.614, 13.825, 7.202], [8.384, 9.875, 9.59], [0.391, 5.777, 1.895], [2.853, 7.955, 6.206], [10.309, 10.21, 3.053], [5.427, 9.652, 8.995], [0.608, 11.422, 11.337], [9.946, 1.001, 12.564], [4.942, 2.267, 7.815], [11.169, 5.098, 10.668], [11.423, 5.227, 3.886], [4.176, 3.755, 13.425], [11.206, 12.381, 8.202], [4.317, 0.77, 11.691], [3.498, 9.301, 1.673]], "Te": [[2.696, 14.503, 5.292], [7.276, 5.745, 0.533], [8.942, 14.379, 0.307], [11.353, 12.775, 3.664], [4.703, 7.749, 12.241], [10.168, 3.597, 13.992], [8.236, 11.678, 6.559], [2.194, 10.864, 6.968], [3.997, 11.67, 3.162], [7.857, 1.013, 9.231], [8.271, 7.188, 8.624], [6.994, 10.178, 0.701], [14.237, 7.046, 7.071], [2.122, 4.647, 8.652], [11.768, 9.388, 10.05], [3.125, 5.71, 4.177], [10.805, 4.347, 6.597], [9.806, 1.994, 3.367], [4.937, 14.631, 14.338], [8.917, 6.71, 4.434], [1.386, 13.926, 12.294], [13.752, 10.033, 1.439], [9.628, 13.229, 10.661], [12.443, 6.35, 0.924], [1.738, 1.261, 1.374], [14.432, 3.981, 4.26], [1.184, 1.235, 8.783], [1.162, 8.154, 10.596], [12.985, 11.091, 6.105]]}}, "run_times": ["melt and quench on a learned NEP in LAMMPS, and an anneal on PET-MAD-S 1.6, 6 runs (98 to 102 atoms): 1,077 to 1,927 s each on 4 vCPUs (AMD EPYC).", "r²SCAN+rVV10 relaxation in our DFT code, 6 runs (98 to 102 atoms): 105 to 197 s each on 8 vCPUs (AMD EPYC).", "r²SCAN optical spectrum and HSE06 levels in our DFT code, 6 runs (98 to 102 atoms): 122 to 204 s each on 16 vCPUs (AMD EPYC)."]}